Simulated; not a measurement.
{"formula": "CuCdF4", "space_group": "I4/mcm", "property": "magnetic ground state among collinear orders", "method": {"name": "r²SCAN+U (U = 3 eV on Cu)", "program": "dft", "known_error": "It can choose the wrong order, or give one to a crystal that really has none, and on three antiferromagnets of divalent Cu in our tests, r²SCAN with a U made the strongest coupling 1.3 to 1.9 times the measured one. Its competing phases and elements may have used one too. Put on one zero, their energies agreed within 0.13 meV per atom in nine of ten, but about one magnetic run in fifty ended in another state."}, "notes": ["The moments are spins alone, and a site's is that within a sphere whose radius is about 0.4 of its atom's shortest bond.", "In our tests on five chlorides and bromides, the gap in r²SCAN with a U was up to 1.5 eV too narrow. We have tested no fluoride, whose gap may be several eV too narrow."], "caution": "Some of these results are doubtful; see the notes after them.", "structure": {"cell": {"a": 5.326, "c": 10.295}, "sites": [["Cu", "4d", 0, 0.5, 0], ["Cd", "4a", 0, 0, 0.25], ["F", "16l", 0.1828, 0.6828, 0.1274]], "relaxed_in": "r²SCAN+U (U = 3 eV on Cu)", "starting_structure": "a measured one from the Crystallography Open Database"}, "values": {"magnetic_order": "antiferromagnetic", "kind_of_order_is_decided_in_this_method": true, "net_moment_μB_per_formula_unit": 0.0, "site_moments_μB": {"Cu": [0.79, -0.79], "F": [0.05, -0.05]}, "list_of_orders": [{"order": "the ground state's order (spins opposed in none of the Cu–Cu pairs at 3.77 Å and all at 5.15 Å)", "energy_meV_per_magnetic_atom": -0.9}, {"order": "spins opposed in all of the Cu–Cu pairs at 3.77 Å and none at 5.15 Å", "energy_meV_per_magnetic_atom": -0.8}, {"order": "spins opposed in half of the Cu–Cu pairs at 3.77 Å and none at 5.15 Å", "energy_meV_per_magnetic_atom": -0.4}, {"order": "spins opposed in half of the Cu–Cu pairs at 3.77 Å and half at 5.15 Å", "energy_meV_per_magnetic_atom": -0.4}, {"order": "parallel spins", "energy_meV_per_magnetic_atom": 0}]}, "ground_state": {"method": "r²SCAN+U", "program": "dft", "energy_above_hull_meV_per_atom": 0}, "notes_on_the_results": {"notes": ["By their coarse meshes of k-points, the list's energies can be several meV off.", "The lowest orders that were compared lie within 1 meV per magnetic atom of each other, so in this method the crystal would order only below about 10 K, if at all, unless other pairs of spins couple more strongly.", "Spins are parallel out to 3.77 Å, and opposed in all of the Cu–Cu pairs at 5.15 Å and in none at 5.33 Å. The spins form alternating (001) layers, 5.1 Å apart.", "This is the lowest state found from eight collinear starts. The list's distances and energies, per Cu, are from rougher runs with fewer k-points, on the structure relaxed from parallel spins. With the full k-points, and relaxed only where that promised a gain, this state lies 0.9 meV per Cu below parallel spins. Relaxing this order promised next to no gain, so its structure is the one to which the parallel start relaxed. The list leaves out further states, from −0.3 up.", "The electrons with a U may settle in several states, and this is the lowest that a search found in this cell."]}}